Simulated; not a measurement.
{"formula": "Pb2ZnO2Br2", "space_group": "C2/m", "property": "spin–orbit splittings at the band edges", "method": {"name": "r²SCAN with spin–orbit coupling", "program": "dft", "known_error": "In our tests on 11 semiconductors with no atom heavier than tellurium, r²SCAN's split-off energies were typically 5% under the measured ones (in Carrier and Wei, arXiv:cond-mat/0403409), while its gaps are usually too narrow, and its spin splittings have had only one test against measurement (Sakano et al., arXiv:1205.3005)."}, "notes": ["The bands, and so the gap, were made self-consistent with spin–orbit coupling, with no atom moved.", "The crystal has an inversion, which with time reversal keeps every level twofold, so no band's spins are split.", "Coordinates of k are in the reciprocal axes of the conventional cell.", "The remaining notes are on the crystal's structure and ground state.", "The gap in r²SCAN+rVV10 is typically 20 to 30% too narrow, by our tests.", "With spin–orbit coupling a gap in r²SCAN+rVV10 is usually too narrow, so it needn't be nearer the real one than the gap without."], "values": {"r²SCAN_gap_without_the_coupling_eV": 2.7, "r²SCAN_gap_with_the_coupling_eV": 2.47, "valence_top_at": "zone-boundary point k = (1, 0, 0)", "conduction_bottom_at": "near k = (1.02, 0, −0.31)", "valence_spin_splitting_meV": 0, "valence_spin_splitting_coefficient_α_eV_Å": 0, "conduction_spin_splitting_meV": 0, "conduction_spin_splitting_coefficient_α_eV_Å": 0}, "structure": {"cell": {"a": 11.595, "b": 3.871, "c": 7.792, "beta": 121.82}, "sites": [["Pb", "4i", 0.19, 0, 0.7668], ["Zn", "2a", 0, 0, 0], ["O", "4i", 0.1799, 0, 0.0595], ["Br", "4i", 0.4344, 0, 0.6947]], "relaxed_in": "r²SCAN+rVV10", "starting_structure": "a calculated one from the Alexandria database"}, "ground_state": {"method": "r²SCAN+rVV10", "program": "dft", "energy_above_hull_meV_per_atom": 17, "magnetic_order": "none"}, "notes_on_the_results": {"notes": ["Without the coupling, neither edge is a threefold level that lies clear of the other bands, so no split-off energy is given."]}, "run_times": {"this_property": ["r²SCAN single point, 2 runs (7 atoms): 6 s (60 k-points) and 13 s (288 k-points) on 4 vCPUs (Intel Xeon).", "r²SCAN single point with band energies, 3 runs (7 atoms, 60 k-points): from 10 s (bands at 20 k-points) to 27 s (bands at 150 k-points) on 4 vCPUs (Intel Xeon), summing to 51 s.", "r²SCAN+SOC single point with band energies (7 atoms, 60 k-points, with a search for the band edges over many further k-points): 16 s on 16 vCPUs (Intel Xeon).", "Together these used 8.9 vCPU-minutes."]}}